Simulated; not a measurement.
{"formula": "Sr6SbP3", "space_group": "P2_1/m", "property": "electric field gradients and quadrupole couplings", "method": {"name": "r²SCAN+rVV10", "program": "dft", "known_error": "In our tests on 74 crystals, 83 quadrupole couplings of various elements lay typically 10% from the measured ones, and within 25% four times in five, though small ones can be far off."}, "notes": ["The gradients are for atoms at rest. Vzz is the tensor's principal value of largest size. A coupling is the size of eQVzz/h, for the isotope's tabulated quadrupole moment Q (Stone, IAEA, INDC(NDS)-0833, 2021). A site's number counts its element's sites in the structure's order.", "Spin–orbit coupling is left out, which can move the gradients at and beside Sb. In our tests it moved some heavy elements' by next to nothing, and Bi's in Bi₂Se₃ by over half.", "The remaining notes are on the crystal's structure and ground state.", "Without spin–orbit coupling, a narrow gap in r²SCAN+rVV10 of a compound of Sb, Te, Hg or Tl can be too wide as well as too narrow."], "caution": "Some of these results are doubtful; see the notes after them.", "values": {"sites": {"Sr1": {"Vzz_1e21_V_per_m2": -3.64, "asymmetry": 0.29, "isotope": "87Sr", "quadrupole_coupling_size_MHz": 26.9, "highest_NQR_line_MHz": 4.45}, "Sr2": {"Vzz_1e21_V_per_m2": -4.38, "asymmetry": 0.24, "isotope": "87Sr", "quadrupole_coupling_size_MHz": 32.3, "highest_NQR_line_MHz": 5.36}, "Sr3": {"Vzz_1e21_V_per_m2": 5.48, "asymmetry": 0.09, "isotope": "87Sr", "quadrupole_coupling_size_MHz": 40.4, "highest_NQR_line_MHz": 6.73}, "Sr4": {"Vzz_1e21_V_per_m2": 5.0, "asymmetry": 0.06, "isotope": "87Sr", "quadrupole_coupling_size_MHz": 36.9, "highest_NQR_line_MHz": 6.14}, "Sr5": {"Vzz_1e21_V_per_m2": 8.33, "asymmetry": 0.5, "isotope": "87Sr", "quadrupole_coupling_size_MHz": 61.5, "highest_NQR_line_MHz": 10.0}, "Sr6": {"Vzz_1e21_V_per_m2": 6.73, "asymmetry": 0.05, "isotope": "87Sr", "quadrupole_coupling_size_MHz": 49.6, "highest_NQR_line_MHz": 8.27}, "Sb": {"Vzz_1e21_V_per_m2": -4.43, "asymmetry": 0.81, "Vzz_axis": "along b", "isotope": "121Sb", "quadrupole_coupling_size_MHz": 58.1, "highest_NQR_line_MHz": 15.9}, "P1": {"Vzz_1e21_V_per_m2": 2.54, "asymmetry": 0.24}, "P2": {"Vzz_1e21_V_per_m2": 1.56, "asymmetry": 0.28}, "P3": {"Vzz_1e21_V_per_m2": 0.88, "asymmetry": 0.33}}}, "structure": {"cell": {"a": 12.219, "b": 4.603, "c": 12.625, "beta": 106.86}, "sites": [["Sr", "2e", 0.0344, 0.25, 0.399], ["Sr", "2e", 0.099, 0.25, 0.941], ["Sr", "2e", 0.3787, 0.25, 0.5472], ["Sr", "2e", 0.5776, 0.25, 0.9104], ["Sr", "2e", 0.7015, 0.25, 0.2364], ["Sr", "2e", 0.7786, 0.25, 0.7253], ["Sb", "2e", 0.4396, 0.25, 0.3001], ["P", "2e", 0.0498, 0.25, 0.1693], ["P", "2e", 0.335, 0.25, 0.9165], ["P", "2e", 0.817, 0.25, 0.4886]], "relaxed_in": "r²SCAN+rVV10", "starting_structure": "a guess, made by putting other elements into another crystal's structure, and relaxing or resizing it with learned potentials"}, "ground_state": {"method": "r²SCAN+rVV10", "program": "dft", "energy_above_hull_meV_per_atom": 2, "magnetic_order": "none"}, "notes_on_the_results": {"notes": ["By Löwdin's projections, Sb's p orbital along the axis of Vzz holds 1.37 electrons, and the two across it 1.35 each on average. These counts move charge from anions to cations, so they compare only between sites with like neighbours, and to about 0.03 electron. In our tests an imbalance of under 0.2 electron followed the gradient poorly.", "Where the asymmetry is near 1, Vzz's sign and axis say little."]}, "run_times": {"this_property": ["r²SCAN+rVV10 single point with electric field gradients (20 atoms, 60 k-points): 15 s on 16 vCPUs (AMD EPYC).", "r²SCAN+rVV10 single point (20 atoms, 60 k-points): 17 s on 16 vCPUs (AMD EPYC).", "Together these used 8.5 vCPU-minutes."]}}